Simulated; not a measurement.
{"film": "amorphous Ga–Zn oxide (Ga:Zn = 1:2)", "defect": "an oxygen vacancy", "method": "Plane-wave PAW DFT in VASP 6.6.1, with the potentials In_d, Ga_d_GW, Zn, O and H, at 450 eV, in a periodic amorphous cell of about 72 metal atoms, made self-consistent at the one k-point (¼, ¼, ¼). Each run begins with a rough one in PBEsol, which in a charged cell gives a BRMIX warning, as it starts from neutral atoms. Every run is a single point at a structure that r²SCAN relaxed in our DFT code, in a cell that a learned potential had quenched. A defect's structure is a minimum from a search about one site. It needn't be the lowest there, nor its charge the stable one. The cell has one defect for about 100 O, and a uniform background cancels any charge. Its O are matched to the perfect film's by the least movement, which also names any vacant site, and a distance from the defect is from the nearest of that site and its H. r²SCAN and LAK are meta-GGAs, and HSE06 is a screened hybrid. A quadrupole coupling, as NMR sees it, is C_Q = eQV_zz/h, where V_zz is the largest principal value in size of the electric field gradient at the nucleus, with the atoms at rest and no spin. η is that tensor's asymmetry, from 0 to 1, and near 1 the sign of C_Q means little. Q is 2.85783 for ²H, −25.58 for ¹⁷O, 772 for ¹¹⁵In, 107 for ⁷¹Ga and 122 for ⁶⁷Zn, in mb (Pyykkö, Mol. Phys. 116, 1328, 2018), the last good to 8%. The cores are frozen, so their polarisation is left out. The atoms described are any H, any hydroxyl's O, the nearest metal to any H on metal and, where electrons are trapped, the nearby metal or pair of metals whose spheres gain most s electrons in r²SCAN. Beside an H, those must also match the metals that hold the electrons in our DFT code. If that leaves no O or no metal, the most changed one is added, which is that within 4 Å whose 1s level the defect moves most, up or down. In, Ga and Zn count as bonded to O within 2.65, 2.35 and 2.5 Å, and to H within 2.45, 2.2 and 2.25, and H to O within 1.3.", "film's_making": "The film is modelled by 7 cubic, periodic and stoichiometric cells of 156 atoms, with no surface and no hydrogen of their own. A learned potential cooled each from a melt, at 30 K/ps from 1,900 to 700 K, at no pressure. Most compositions were cooled more slowly, but those like this one then tend to crystallise. 1 more of this film's cells was dropped for beginning to crystallise. r²SCAN relaxed the cells to zero pressure, though a cube keeps a shear stress of about 1 GPa, and aged them: it put a vacancy (neutral, and +2) or a proton at each O, or a hydride beside each metal atom, relaxed, undid that and relaxed again, and kept any form that was over 0.04 eV lower with no O–O or metal–metal bond. A wider search can still find lower ones. A sputtered or ALD film isn't made so, and its structure may differ.", "known_errors": "Against PySCF's r²SCAN with all electrons in 11 small molecules, the gradients at In, Ga and Zn were on average 10 to 12% too small with the usual potentials, and 2 to 4% with semicore ones, which free the next s and p shells. With either they were about 4% too small at O, and 3% too large at H. In four cells of amorphous InGaZnO₄, semicore potentials raised In's by 10%, Ga's by 9% and Zn's by 4%. No value here is corrected for that. In five defects' cells with the usual potentials, a cutoff of 600 eV or four k-points moved an element's in r²SCAN by under 1% on average. No larger cell was tried, and no second code has repeated a film.", "lab_check": "Against seven measured couplings of Zn, Ga and O in crystalline oxides and hydroxides, r²SCAN's median miss was 20%, which misses our bar of 15%, LAK's 20% and HSE06's 18%. r²SCAN's were 20 to 26% too small at three Ga, 43% at the one Zn, and up to 17% too large at three O. With semicore potentials, which we tried afterwards, its median miss was 18%. We found none at In or H, or in a film.", "series": "Quadrupole couplings: oxygen vacancies in amorphous Ga–Zn oxide (Ga:Zn = 1:2)", "cell": {"name": "cell 4, site 120", "atoms_with_no_defect": "Ga24 Zn48 O84", "side_Å": 12.56, "film's_density_g/cm³": 5.14}, "charge": "0", "metals_about_the_vacant_site_in_the_perfect_film": "Zn4", "atoms_within_4_Å_of_the_defect_or_described_below,_by_their_numbers_in_this_cell,_xyz_in_Å": "the vacant site: 0.00 0.00 0.00; Zn 39: -0.87 -1.03 0.68; Zn 29: 1.52 -0.48 -0.19; Zn 44: 0.22 1.41 1.26; Zn 26: -0.47 -1.04 -1.91; O 92: 2.16 0.05 1.64; O 106: -1.58 -2.21 -0.75; O 78: -1.75 2.15 0.56; O 136: 1.29 -1.84 -1.76; Zn 63: 1.05 -1.44 2.53; O 150: -2.84 -0.70 1.04; O 79: -0.83 -1.95 2.48; O 130: 1.55 2.78 0.68; Zn 64: -2.07 2.07 -1.50; O 96: 3.07 0.36 -1.18; O 147: 1.79 -2.62 0.98; O 148: -0.31 2.53 -2.21; O 103: -1.50 -0.03 -3.11; Ga 12: -3.26 1.09 0.86; O 114: 0.23 1.60 3.20; Zn 45: 3.24 2.05 -0.01; Zn 59: 1.03 3.47 -1.30; O 141: -3.61 0.93 -1.08; Zn 65: -3.61 -1.66 -0.46", "nuclei": [{"nucleus": "¹⁷O of atom 79", "is": "the most changed O within 4 Å", "neighbours_(and_how_many_O_each_metal_has)": "Zn at 1.95 Å (4 O), Zn at 1.98 Å (4 O), Zn at 2.01 Å (4 O), Zn at 2.02 Å (3 O)", "from_the_defect_Å": 3.26, "in_the_perfect_film": "Zn at 1.90 Å (4 O), Zn at 1.98 Å (4 O), Zn at 1.98 Å (4 O), Zn at 2.03 Å (4 O)", "moved_from_there_Å": 0.17, "in_the_perfect_film_in_r²SCAN": {"C_Q_MHz": -2.21, "η": 0.9}, "C_Q_MHz": {"r²SCAN": 3.52, "LAK": 3.23, "HSE06": 3.67}, "η": {"r²SCAN": 0.83, "LAK": 0.86, "HSE06": 0.81}}, {"nucleus": "⁶⁷Zn of atom 29", "is": "a metal with a share of the trapped electrons", "neighbours": "O at 2.01, 2.02, 2.10 and 2.45 Å; nearest metal Zn at 2.61 Å", "from_the_defect_Å": 1.61, "in_the_perfect_film": "O at 1.99, 2.00, 2.00, 2.12 and 2.23 Å; nearest metal Ga at 2.83 Å", "moved_from_there_Å": 0.41, "s_electrons_gained_in_r²SCAN": 0.06, "in_the_perfect_film_in_r²SCAN": {"C_Q_MHz": 16.2, "η": 0.34}, "C_Q_MHz": {"r²SCAN": 26.4, "LAK": 27.1, "HSE06": 26.8}, "η": {"r²SCAN": 0.25, "LAK": 0.21, "HSE06": 0.22}}, {"nucleus": "⁶⁷Zn of atom 39", "is": "a metal with a share of the trapped electrons", "neighbours": "O at 1.99, 2.02 and 2.03 Å; nearest metal Zn at 2.61 Å", "from_the_defect_Å": 1.51, "in_the_perfect_film": "O at 1.90, 1.91, 1.96 and 2.04 Å; nearest metal Zn at 2.71 Å", "moved_from_there_Å": 0.47, "s_electrons_gained_in_r²SCAN": 0.05, "in_the_perfect_film_in_r²SCAN": {"C_Q_MHz": 24.1, "η": 0.9}, "C_Q_MHz": {"r²SCAN": 15.8, "LAK": 16.5, "HSE06": 16.9}, "η": {"r²SCAN": 0.65, "LAK": 0.71, "HSE06": 0.72}}], "other_atoms_within_4_Å": {"columns": "the atom (and its neighbours), its distance from the defect in Å, C_Q in MHz in the perfect film in r²SCAN, the same here in r²SCAN, LAK and HSE06, and η here in r²SCAN", "rows": ["Zn 44 (4 O) 1.91 19.8 14.4 14.8 14.9 0.51", "Zn 26 (3 O, was 4 O) 2.22 -21.4 37.0 37.2 37.6 0.69", "O 92 (GaZn3, was GaZn2) 2.71 -2.67 -3.37 -3.22 -3.48 0.74", "O 106 (GaZn3) 2.82 -2.51 -3.29 -3.10 -3.43 0.84", "O 78 (GaZn3) 2.82 -2.46 2.31 2.22 2.34 0.71", "O 136 (GaZn3) 2.86 5.29 5.40 5.08 5.54 0.71", "Zn 63 (4 O) 3.09 34.1 32.6 33.3 32.8 0.16", "O 150 (GaZn3) 3.11 2.48 1.48 1.39 1.58 0.70", "O 130 (GaZn3) 3.26 3.20 3.28 3.12 3.36 0.88", "Zn 64 (4 O) 3.29 -22.8 25.2 25.6 25.7 0.93", "O 96 (GaZn3) 3.31 2.58 2.29 2.18 2.37 0.84", "O 147 (GaZn4, was Zn4) 3.32 -0.60 -1.18 -1.17 -1.17 0.95", "O 148 (Zn4) 3.38 -2.73 -2.73 -2.60 -2.81 0.41", "O 103 (GaZn2) 3.46 4.81 4.99 4.70 5.14 0.46", "Ga 12 (5 O) 3.55 22.0 22.0 22.3 22.7 0.60", "O 114 (GaZn2) 3.58 5.13 5.07 4.72 5.24 0.29", "Zn 45 (4 O) 3.84 25.0 24.1 24.6 24.6 0.77", "Zn 59 (4 O) 3.84 28.6 28.9 29.4 29.6 0.81", "O 141 (Ga2Zn, was Ga2Zn2) 3.88 -3.64 -3.94 -3.71 -4.11 0.78", "Zn 65 (4 O, was 5 O) 4.00 35.5 38.6 39.4 39.0 0.56"]}, "run_times": ["r²SCAN ground state, with core levels and field gradients, in VASP, 2 runs (155 to 156 atoms): 521 to 646 s each on 16 vCPUs (AMD EPYC, Intel Xeon).", "LAK ground state, with core levels and field gradients, in VASP (155 atoms): 656 s on 16 vCPUs (AMD EPYC).", "HSE06 ground state, with core levels and field gradients, in VASP (155 atoms): 2,811 s on 16 vCPUs (AMD EPYC)."]}